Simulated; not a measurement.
{"formula": "CaMoNiP2", "space_group": "I-4m2", "property": "Bader charges", "method": {"name": "r²SCAN, with Bader's analysis of the density", "program": "our DFT code", "known_error": "In our tests on over 100 crystals, our DFT code's and VASP's mean charges of an element differed by 0.01 e in the median, and by about 0.3 e at most, in perchlorates, where our DFT code's match a calculation with all the electrons."}, "notes": ["A Bader charge is not an oxidation state: in a salt it's usually smaller, and in an alloy it also counts how the atoms share the space.", "Our own script averages the atoms' charges, and gives any maximum of the density on a bond between two like atoms of a non-metal or metalloid to those atoms.", "Electrons between the atoms, as in an electride, count as an atom's unless the density has a maximum there."], "structure": {"cell": {"a": 3.895, "c": 11.327}, "sites": [["Ca", "2a", 0, 0, 0], ["Mo", "2c", 0, 0.5, 0.25], ["Ni", "2d", 0, 0.5, 0.75], ["P", "4e", 0, 0, 0.3619]], "relaxed_in": "r²SCAN", "starting_structure": "a calculated one from the Alexandria database"}, "values": {"mean_charges_e": {"Ca": 1.45, "Mo": 0.64, "Ni": -0.01, "P": -1.04}, "mean_basin_volumes_Å3": {"Ca": 13.9, "Mo": 15.6, "Ni": 12.8, "P": 21.8}}, "ground_state": {"method": "r²SCAN", "program": "our DFT code", "energy_above_hull_meV_per_atom": 88, "magnetic_order": "none"}, "run_times": {"this_property": ["Our DFT code, r²SCAN single point with Bader charges (5 atoms, 972 k-points): 23 s on 4 vCPUs (Intel Xeon)."]}}